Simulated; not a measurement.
{"formula": "CdCr2S4", "space_group": "Fd-3m", "property": "relaxed structure and ground state", "method": {"name": "B3LYP", "program": "dft", "in_general": "The crystal is relaxed with density functional theory in a plane-wave PAW code, using B3LYP, a hybrid functional that was fitted to molecules, with a fifth of exact exchange, with spin. DFT starts from a learned potential's guess (PET-MAD or PET-OMat) where that lies near the starting structure, and from the starting structure too where the guess goes far. A few collinear magnetic orders are tried wherever a moment survives, and the relaxation keeps the starting symmetry unless such an order lowers it. All this is at 0 K, for perfectly ordered crystals, without zero-point energy, spin–orbit coupling, a Hubbard U or long-range dispersion forces. Here r²SCAN relaxes each crystal first and searches its magnetic orders. B3LYP then relaxes it again on a coarser k-mesh, and its energy is corrected to the usual mesh by the change that r²SCAN shows between the two. In HSE06, where we tested it, that leaves an error of about 2 meV per atom in an insulator, and up to 20 in a metal. Where both functionals give a crystal no moments and a gap of over 0.15 eV, and r²SCAN shows that the coarser mesh displaces its structure, that is corrected in the same way."}, "caution": "Some of these results are doubtful; see the notes after them.", "values": {"volume_Å3_per_atom": 20.24, "density_g_per_cm3": 4.04, "formation_energy_eV_per_atom": -1.027, "band_gap_eV": 2.31, "least_direct_gap_eV": 2.44, "magnetic_order": "ferromagnetic", "net_spin_moment_μB_per_formula_unit": 6.0, "largest_atomic_spin_moment_μB": 2.88}, "structure": {"origin_choice": 2, "cell": {"a": 10.427}, "sites": [["Cd", "8a", 0.125, 0.125, 0.125], ["Cr", "16d", 0.5, 0.5, 0.5], ["S", "32e", 0.2654, 0.2654, 0.2654]], "relaxed_in": "B3LYP", "starting_structure": "a measured one from the Crystallography Open Database", "before_relaxation": {"space_group": "Fd-3m", "origin_choice": 2, "cell": {"a": 10.217}, "sites": [["Cd", "8a", 0.125, 0.125, 0.125], ["Cr", "16d", 0.5, 0.5, 0.5], ["S", "32e", 0.2643, 0.2643, 0.2643]]}}, "measured": ["Measured at an unlisted temperature: a = 10.217 Å (Physik (Berlin) 180, 244, 1992; COD 1541138). The relaxed volume is 6.3% larger. In the measured cell, the relaxed fractional coordinates put every atom within 0.02 Å of its measured place."], "notes_on_the_results": {"notes": ["Relaxed CdCr₂S₄: space group Fd-3m, 14 atoms in the primitive cell, 20.24 Å³ per atom, 4.04 g/cm³", "Neighbours: Cd has 4 S at 2.54 Å [CdS₄ tetrahedron]. Cr has 6 S at 2.46 Å [CrS₆ octahedron, angles 82 to 98°]. S has 3 Cr at 2.46 Å and 1 Cd at 2.54 Å. The shortest Cr–Cr distance is 3.69 Å.", "Formation energy: −1.027 eV per atom, from hcp Cd (space group P6_3/mmc), antiferromagnetic bcc Cr (space group Im-3m) and orthorhombic S₈ (space group Fddd).", "Magnetism: ferromagnetic, with a net moment of 6.00 μB per formula unit (μ₀M = 0.494 T). The moments within atomic spheres, whose radii are about 0.4 of each atom's shortest bond and so grow with it, are Cr 2.88, S −0.08 μB. r²SCAN searched the magnetic orders from six collinear starts, and its best with opposed spins was then relaxed in B3LYP too. In B3LYP that lies 10.3 meV per Cr above parallel spins. In r²SCAN itself, the best order with opposed spins lies 12.9 meV per Cr above parallel spins.", "r²SCAN had relaxed the crystal to 19.42 Å³ per atom.", "In our tests HSE06 gave gaps of over 1 eV to several magnetic chalcogenides of V to Ni that may really be metals. So this one's gap may be false too, and its energy and structure are less sure than usual.", "Band gap (B3LYP): 2.31 eV, from the top of the valence bands at Γ in the majority spin to the bottom of the conduction bands at Γ in the other. The least direct gap within one spin is 2.44 eV, at Γ. On this structure r²SCAN's gap is 1.42 eV, from a point near k = (0.33, 0.33, 0) to Γ, and its least direct gap within one spin is 1.53 eV. Here k is in the reciprocal axes of the conventional cell."], "on_the_method": {"caveats": ["In our tests HSE06 gave gaps of over 1 eV to several magnetic chalcogenides of V to Ni that may really be metals. So this one's gap may be false too, and its energy and structure are less sure than usual."]}}, "run_times": {"this_calculation": ["r²SCAN single point, 13 runs: from 3 s (14 atoms, 3×3×3 k-mesh, light settings) to 53 s (14 atoms, 6×6×6 k-mesh, spin-polarised) on 4 vCPUs, summing to 5.1 min.", "r²SCAN single point, 2 runs (28 atoms, spin-polarised): 15 s (64 k-points) and 20 s (108 k-points) on 16 vCPUs (AMD EPYC).", "r²SCAN relaxation, 2 runs (spin-polarised): 21 s (14 atoms, 4×4×4 k-mesh, 5 steps) and 78 s (28 atoms, 25 k-points, 4 steps) on 16 vCPUs (Intel Xeon).", "B3LYP single point, 4 runs (spin-polarised): from 59 s (14 atoms, 32 k-points) to 7.5 min (28 atoms, 16 k-points) on 16 vCPUs (AMD EPYC), summing to 18 min.", "PBEsol+U single point, 2 runs (spin-polarised): 9 s (14 atoms, 2×2×2 k-mesh) and 18 s (28 atoms, 4 k-points) on 4 vCPUs (AMD EPYC).", "B3LYP relaxation, 2 runs (spin-polarised, 5 steps): 3.8 min (14 atoms, 32 k-points) and 14 min (28 atoms, 16 k-points) on 16 vCPUs (AMD EPYC).", "r²SCAN single point with band energies (14 atoms, 5×5×5 k-mesh, bands at 22 k-points, spin-polarised): 12 s on 16 vCPUs (Intel Xeon).", "r²SCAN single point with band energies (14 atoms, 5×5×5 k-mesh, bands at 9 k-points, spin-polarised): 17 s on 4 vCPUs (AMD EPYC).", "B3LYP single point with band energies (14 atoms, 3×3×3 k-mesh, bands at 3 k-points, spin-polarised): 70 s on 16 vCPUs (Intel Xeon).", "Together these used 11 vCPU-hours."]}}